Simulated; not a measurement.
{"formula": "YPt3Ga2", "space_group": "P6/mmm", "property": "relaxed structure and formation energy", "method": {"name": "r²SCAN", "program": "our DFT code", "known_error": "On alloys and other crystals with few anions or none in our tests, it missed measured formation enthalpies by 0.05 eV per atom and volumes by 1.5% on average. Its competing phases and elements may have used any of our builds. Put on one zero, their energies agreed within 0.13 meV per atom in nine of ten, but about one magnetic run in fifty ended in another state."}, "notes": ["A learned potential took the relaxation's first steps, and DFT finished it. No distortion of lower symmetry was looked for, except any that an order of spins or orbitals brings, so the crystal may be unstable against one.", "The values with spin–orbit coupling rest on a further run, with no atom moved. All the others leave it out. In our tests on six compounds, our DFT code and VASP differed by 0.01 eV per atom on average in the coupling's effect on the formation energy.", "The hull is built from a list of measured and predicted phases of these elements, in the same method. Most of those were relaxed by a learned potential and then loosely by DFT, which in a few left the potential's cell as it was.", "In our tests the cohesive energies of 22 transition metals missed by 0.4 eV per atom on average, and a compound carries its elements' errors in proportion.", "The states at the Fermi level are averaged over about 0.1 eV.", "The formation energy is relative to hcp Y (ferromagnetic in r²SCAN, unlike the real metal; the moments lower that metal by about 40 meV per Y atom), fcc Pt and α-Ga."], "structure": {"cell": {"a": 5.516, "c": 3.995}, "sites": [["Y", "1a", 0, 0, 0], ["Pt", "3g", 0.5, 0, 0.5], ["Ga", "2c", "1/3", "2/3", 0]], "relaxed_in": "r²SCAN", "before_relaxation": {"source": "a calculated one from the Alexandria database", "space_group": "P6/mmm", "cell": {"a": 5.565, "c": 4.03}, "sites": [["Y", "1a", 0, 0, 0], ["Pt", "3g", 0.5, 0, 0.5], ["Ga", "2c", "1/3", "2/3", 0]]}}, "values": {"formation_energy_eV_per_atom": -0.968, "energy_above_hull_meV_per_atom": 60, "cohesive_energy_eV_per_atom": 5.44, "band_gap_eV": 0.0, "states_at_fermi_level_per_eV_per_atom": 0.29, "unenhanced_sommerfeld_coefficient_mJ_per_K2_per_mol_of_atoms": 0.69, "density_g_per_cm3": 12.83, "volume_Å3_per_atom": 17.55, "magnetic_order": "none", "formation_energy_with_spin_orbit_eV_per_atom": -0.943, "band_gap_with_spin_orbit_eV": 0.0, "states_at_fermi_level_with_spin_orbit_per_eV_per_atom": 0.31, "dimensions_of_bonding": 3, "is_polar": false, "nearest_neighbours_Å": {"Pt–Ga": 2.55, "Y–Ga": 3.18}, "neighbours": {"Y": "6 Ga at 3.18 Å, 12 Pt at 3.41 Å and 2 Y at 3.99 Å", "Pt": "4 Ga at 2.55 Å, 4 Pt at 2.76 Å and 4 Y at 3.41 Å [icosahedron]", "Ga": "6 Pt at 2.55 Å, 3 Y at 3.18 Å and 3 Ga at 3.18 Å"}, "lowest_mixture_of_other_formulas": [{"formula": "Y6Pt13Ga4", "space_group": "Im-3m", "share_of_atoms": 0.383, "formation_energy_eV_per_atom": -1.173}, {"formula": "PtGa", "space_group": "P6_3/mmc", "share_of_atoms": 0.333, "formation_energy_eV_per_atom": -0.708, "structure_is_from": "Alexandria"}, {"formula": "Y4Pt7Ga6", "space_group": "Im-3m", "share_of_atoms": 0.283, "formation_energy_eV_per_atom": -1.127, "structure_is_from": "our own calculations"}], "energy_above_that_mixture_meV_per_atom": 38}, "notes_on_the_results": {"notes": ["The crystal lies 60 meV per atom above another structure of this formula, one from Alexandria in space group P6_3/mmc. That structure has a formation energy of −1.028 eV per atom and 17.1 Å³ per atom, and is listed with 12 atoms in its primitive cell. On its own mesh of k-points, that structure's gap is zero in r²SCAN.", "The relaxed crystal is itself among the listed phases, one built by analogy with a form of NdPt₃Ga₂.", "No lower state came from starting with parallel spins."]}, "run_times": {"relaxation_and_ground_state": ["The learned potential PET-MAD, first guess at the structure, which DFT may not use (6 atoms): 12 s on 4 vCPUs (AMD EPYC).", "Our DFT code, r²SCAN single point, 5 runs (6 atoms): from 7 s (96 k-points, spin-polarised) to 21 s (1,053 k-points) on 4 vCPUs, summing to 64 s.", "Our DFT code, r²SCAN relaxation (6 atoms, 490 k-points, 5 steps): 12 s on 4 vCPUs (Intel Xeon).", "Our DFT code, r²SCAN single point with band energies (6 atoms, 490 k-points, bands at 185 k-points): 11 s on 4 vCPUs (Intel Xeon).", "Our DFT code, r²SCAN single point with density of states (6 atoms, 216 k-points, 1,728-point k-mesh for the density of states): 9 s on 4 vCPUs (Intel Xeon).", "Our DFT code, r²SCAN+SOC single point with density of states (6 atoms, 216 k-points, 1,728-point k-mesh for the density of states): 16 s on 16 vCPUs (AMD EPYC).", "Together these used 11 vCPU-minutes."]}}